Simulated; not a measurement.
{"formula": "Tl2NdTbSe4", "space_group": "P2/m", "property": "orbital make-up of the electronic states", "method": {"name": "r²SCAN+rVV10, with Löwdin's projections of the states", "program": "our DFT code", "known_error": "In our tests on 61 crystals, our DFT code and VASP agreed within 0.05 eV on a centre and 1 point on a share nine times in ten, but another choice of orbitals often changes a share by 10 to 60% of itself, and typically moves a centre by 0.1 eV, or by 0.3 for an early metal's d and 0.7 for a metal's p."}, "notes": ["Our DFT code projects the states on free atoms' orbitals, made orthogonal by Löwdin's method, and our own script averages over energy, so counts and shares are approximate.", "A shell's centre is the mean energy of the middle 80% of its filled states, over all its element's atoms, and its marks are the means around their 10% and 90% points. Its count includes its share of the bonds, so a formally empty shell has one too.", "Energies are from the valence-band top, and states are counted down to −17 eV. A shell may have gaps between its marks, so its centre is a mean and needn't be a level. Weight in a distant band can pull a mark far out, and the centre too.", "The shares of the highest filled and the lowest empty state are means over any states that are degenerate with them. Those within 0.3 eV can differ, since a flatter band nearby can outweigh that state.", "The rest of the states lies in shells that aren't named, such as most elements' outer s, or in no orbital, as between the atoms. Most metals' empty p shells aren't projected on, so their neighbours' counts and shares take in part of that weight.", "The d shells of Nd and Tb are wide enough to take in part of the neighbours' states, so their weight in the filled states can be too high.", "These states are calculated without spin–orbit coupling, which would split Se 4p and Tl 6p.", "The remaining notes are on the crystal's structure and ground state.", "Nd and Tb are calculated as trivalent, with their 4f electrons held in the core, so those moments and levels are left out. Their PAW files are pslibrary's, regenerated with an added f projector that was set by agreement with VASP.", "The gap in r²SCAN+rVV10 is typically 20 to 30% too narrow, by our tests.", "The ground state's values with spin–orbit coupling are our DFT code's without it, plus the changes that VASP finds in r²SCAN, since our DFT code can't add it with our PAW files that hold 4f electrons in the core."], "structure": {"cell": {"a": 7.299, "b": 4.212, "c": 8.054, "beta": 107.56}, "sites": [["Tl", "1a", 0, 0, 0], ["Tl", "1e", 0.5, 0.5, 0], ["Nd", "1f", 0, 0.5, 0.5], ["Tb", "1g", 0.5, 0, 0.5], ["Se", "2m", 0.2441, 0, 0.7118], ["Se", "2n", 0.2705, 0.5, 0.2915]], "relaxed_in": "r²SCAN+rVV10", "starting_structure": "a calculated one from the Alexandria database"}, "values": {"filled_shells": {"Tl 6s": {"electrons_per_atom": 1.9, "centre_eV": -4.91, "lower_mark_eV": -6.3, "upper_mark_eV": -1.5}, "Tl 6p": {"electrons_per_atom": 0.9, "centre_eV": null, "lower_mark_eV": null, "upper_mark_eV": -2.1}, "Nd 5d": {"electrons_per_atom": 1.8, "centre_eV": null, "lower_mark_eV": null, "upper_mark_eV": -1.7}, "Tb 5d": {"electrons_per_atom": 1.8, "centre_eV": null, "lower_mark_eV": null, "upper_mark_eV": -1.7}, "Se 4p": {"electrons_per_atom": 4.6, "centre_eV": -2.6, "lower_mark_eV": -4.2, "upper_mark_eV": -1.5}}, "shares_within_0.3_eV_of_the_valence_band_top_percent": {"Se 4p": 74, "Tl 6s": 21, "Tl 6p": 1, "Nd 5d": 1, "Tb 5d": 1, "the rest": 2}, "shares_within_0.3_eV_of_the_conduction_band_bottom_percent": {"Nd 5d": 45, "Tb 5d": 33, "Se 4p": 11, "Tl 6p": 2, "the rest": 9}, "shares_of_the_highest_filled_state_percent": {"Se 4p": 76, "Tl 6s": 22, "the rest": 2}, "shares_of_the_lowest_empty_state_percent": {"Tb 5d": 40, "Nd 5d": 39, "Se 4p": 10, "the rest": 10}}, "ground_state": {"method": "r²SCAN+rVV10", "program": "our DFT code", "energy_above_hull_meV_per_atom": 3, "magnetic_order_without_4f_moments": "none"}, "notes_on_the_results": {"notes": ["Part of Tl 6p lies far down, among the s bands, which pull its lower mark down to −12.8 eV, and can pull its centre too, which comes out at −4.79 eV, so neither is given as a value.", "Part of Nd 5d lies far down, among the s bands, which pull its lower mark down to −11.1 eV, and can pull its centre too, which comes out at −3.47 eV, so neither is given as a value.", "Part of Tb 5d lies far down, among the s bands, which pull its lower mark down to −11.5 eV, and can pull its centre too, which comes out at −3.56 eV, so neither is given as a value."]}, "run_times": {"this_property": ["Our DFT code, r²SCAN+rVV10 single point with density of states (8 atoms, 96 k-points, 832-point k-mesh for the density of states): 36 s on 16 vCPUs (Intel Xeon)."]}}